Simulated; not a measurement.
{"fragment": "Ta", "formula": "Ta", "covered_by": "C*, 13 in the cell, or 9.3 a nm²", "face": "Al₃Ta(110)", "about": "Part of a network of reactions for the thermal atomic layer deposition of Al3Ta on itself. The slab was cut from the crystal at rev-vdW-DF2's lattice (a = 3.846, c = 8.550 Å), and is 8.1 Å thick, with its lowest 57% of atoms held and Al outermost. In rev-vdW-DF2 it had the lowest surface energy of 23 endings of 9 low-index faces that aren't polar, each in its smallest cell, at chemical potentials midway between those of the film's equilibria with its two neighbouring solids. In rev-vdW-DF2's tests of this slab with Cl, CO and an adatom, a finer k-mesh than the energies' moved an energy of adsorption by up to 0.01 eV (0.7%), a wider cell (where the site was the same) by 0.01 eV (0.6%), and more held layers by 0.04 eV (2.3%), where the percentages are of those energies' mean size.", "method": "Plane-wave PAW DFT in our DFT code. rev-vdW-DF2 made the structures and vibrations, from starts that learned potentials proposed, and r²SCAN+rVV10, optB88-vdW and RPBE are single points on those structures. optB88-vdW is close kin to rev-vdW-DF2, so their agreement shows little. RPBE has no dispersion, so it binds large fragments too weakly, to the slab and to each other. A star marks what is adsorbed. Energies are electronic, with no zero-point energy unless they say so. PET-MAD ran with D3 dispersion. The slab is Al66Ta18, with its lowest 48 atoms held, in a cell of 1.40 nm² by 22.5 Å, with a dipole correction. Its k-mesh is 2×2 shifted for structures and 3×3 for energies, which are extrapolated from a Gaussian smearing of 0.2 eV. Each energy had a search for lower electronic states. rev-vdW-DF2's also tested for a magnet, and the other methods have spin only where it found one. In a bond or a structure the slab's atoms are marked (s) and the layer's (l), and z is from the slab's highest atom under the layer alone. Atoms count as bonded within 1.22 times the sum of their covalent radii plus 0.1 Å, and hollows of different stacking aren't told apart. Wavenumbers are with the slab held still, so by the reduced mass the stretch of a bond to one of its atoms is too low, by up to about half where that atom is much the lighter. The layer is held still too, so the stretch of a heavy atom's bond to one of its light atoms can be several times too low. The layer's copies are spectators, and whatever the equation names is added to them. Every structure has that same count, which stay whole on the slab but are arranged anew, and its energy is taken against the layer alone, as its own search arranged it, which needn't be the lowest way. What is added can squeeze the spectators into the rest of a small cell, which can cost more than on a wide face at this coverage. Only a metal atom that is added, bare or in a complex, may bond to spectators, and not if one of its ligands is their like. Any other bond to one counts as another species, and so as another step. Whether such a layer would form, or last at a process's temperature, isn't tested here.", "the_layer_alone_in_rev-vdW-DF2": {"copies_by_their_bonds": {"C to 4 Al and 1 Ta": 7, "C to 3 Al and 1 Ta": 4, "C to 5 Al and 2 Ta": 1, "C to 4 Al and 2 Ta": 1}, "copies_under_a_slab_atom": 6, "it_rebuilds_the_face": "It moves atoms of the slab by up to about 1.7 Å."}, "known_errors": ["Against 9 binding energies of H, O and small molecules on Ru, Rh and Ir, derived from measurements, the mean absolute error was 0.33 eV (29% of the mean size) in rev-vdW-DF2, 0.49 (43%) in r²SCAN+rVV10, 0.33 (29%) in optB88-vdW and 0.29 (25%) in RPBE. In rev-vdW-DF2, all of them were too strong. RPBE's error is mostly that of NH₃ and two alkanes, which it binds too weakly or not at all. In rev-vdW-DF2, 7 differences between them of over 0.2 eV (0.61 on average) were 25% off, and 100% had the right sign. So rev-vdW-DF2 missed our pass mark (0.2 eV and 25%, with differences under 50% off and 85% right in sign). Trends between faces are barely tested. No measured case had a halogen, a precursor or a large ligand, or was on Mo or a compound.", "That check is of clean faces. Among spectators only two values were checked, water's binding among O on Ru and CO's barrier to burning among O on Rh (with 0.44 of a layer, against the measured 0.5), and the mean absolute error was 0.18 eV (20% of the mean size) in rev-vdW-DF2, 0.33 (37%) in r²SCAN+rVV10, 0.18 (21%) in optB88-vdW and 0.27 (30%) in RPBE. These are too few for a pass.", "A lower arrangement may exist. A fragment that is no step's reactant has seldom had such a start.", "Of 161 random states and tops on covered faces, a search twice as long from another seed found one lower by over 0.1 eV for 29 (18%), by 1.12 eV at most, and only a higher one for 25. It found one for 1 of the 2 that had none.", "In 14 random cases with no spin in the narrower cells, VASP's r²SCAN+rVV10 gave the saddles' heights over their two ends within 0.008 eV of this program's on average (1.0% of their mean size), and 0.04 eV at worst."], "search": "The learned potential PET-MAD relaxed 124 starts, and then 64 changes to the lowest. Some were set aside, as two spectators came within bonding distance (73 starts); one of the slab's atoms left its site (7 starts). Another learned potential relaxed the lowest again. DFT relaxed 5 of the proposed structures.", "reaction": "Ta(solid) → Ta*", "its_energy_eV": {"covered": {"rev-vdW-DF2": -0.21, "r²SCAN+rVV10": -0.35, "optB88-vdW": -0.14, "RPBE": -0.41, "range": "0.27 eV, 97% of their mean size (0.21 eV without RPBE)", "signs": "agree"}, "clean": {"rev-vdW-DF2": 2.2, "r²SCAN+rVV10": 2.41, "optB88-vdW": 2.14, "RPBE": 2.03}}, "rise_from_the_clean_face_eV": {"rev-vdW-DF2": -2.41, "r²SCAN+rVV10": -2.76, "optB88-vdW": -2.28, "RPBE": -2.44, "range": "0.48 eV, 19% of their mean size (0.48 eV without RPBE)", "signs": "agree"}, "in_rev-vdW-DF2": {"bonded": "Ta to 6 Al and 1 Ta; Ta to a spectator's C (×4)", "bonded_on_the_clean_face": "Ta to 6 Al and 1 Ta", "bonds_to_the_slab_Å": {"Ta1–Al(s)": [2.6, 2.79, 2.88, 2.94, 2.96, 3.06], "Ta1–Ta(s)": [2.92]}, "bader_charge_e": "not given, as its basins were doubtful", "work_function_eV": {"the_layer_alone": 4.04, "with_it": 4.05}, "wavenumbers_cm-1": "103 151 164", "to_the_nearest_spectators_Å": ["Ta1–C(l) 2.15", "Ta1–C(l) 2.18", "Ta1–C(l) 2.26", "Ta1–C(l) 2.67"], "structure_Å": "Ta1 0.00 0.00 -0.45; Ta(s) -1.78 0.23 -2.75; Al(s) 0.87 1.11 -2.64; Al(s) 0.22 -2.77 -0.21; Al(s) 2.31 2.01 -0.28; Al(s) 2.52 -1.52 -0.22; Al(s) -2.47 -1.46 -0.69; Al(s) -1.36 2.46 -1.33; C(l) -2.07 0.58 -0.46; C(l) 2.02 0.14 -1.26; C(l) -0.64 -1.64 -1.86; C(l) 0.53 2.58 -0.91"}, "notes_on_the_results": {"doubts": ["Ta*, with the layer, moves an atom of the slab by about 1.8 Å, so it doesn't simply lie on the face as that was cut."]}, "run_times": ["a search for a fragment's layers with the learned potential PET-MAD (102 atoms): 2,537 s on 16 vCPUs (AMD EPYC).", "anneals by molecular dynamics, and relaxations with a learned potential, and not DFT (97 atoms): 112 s on one shared H100.", "relaxations with a learned potential, and not DFT, 2 runs (97 to 98 atoms): 2 s each on one shared H100.", "rev-vdW-DF2 relaxation of a slab in our DFT code, 10 runs (97 to 98 atoms): 82 to 730 s each on 16 vCPUs (AMD EPYC, Intel Xeon).", "rev-vdW-DF2 single point on a slab in our DFT code, with a search for lower electronic states, 5 runs (97 to 98 atoms): 18 to 562 s each on 16 vCPUs (AMD EPYC, Intel Xeon).", "a search for a fragment's poses with the learned potential PET-MAD (85 atoms): 87 s on 16 vCPUs (Intel Xeon).", "a search for a fragment's poses among spectators with the learned potential PET-MAD (98 atoms): 1,421 s on 16 vCPUs (Intel Xeon).", "r²SCAN+rVV10 single point on a slab in our DFT code, with a search for lower electronic states, 3 runs (97 to 98 atoms): 128 to 267 s each on 16 vCPUs (AMD EPYC, Intel Xeon).", "optB88-vdW single point on a slab in our DFT code, with a search for lower electronic states, 3 runs (97 to 98 atoms): 84 to 181 s each on 16 vCPUs (AMD EPYC, Intel Xeon).", "RPBE single point on a slab in our DFT code, with a search for lower electronic states, 3 runs (97 to 98 atoms): 47 to 113 s each on 16 vCPUs (AMD EPYC, Intel Xeon).", "rev-vdW-DF2 force constants of an adsorbate by finite differences in our DFT code (98 atoms): 97 s on 16 vCPUs (AMD EPYC)."]}